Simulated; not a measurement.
{"formula": "Sc2Cu2Sn", "space_group": "Cmmm", "property": "Mössbauer parameters", "of": {"nucleus": "119Sn"}, "method": {"name": "r²SCAN", "program": "dft", "known_error": "In our tests its isomer shifts missed 27 measured ones by 0.12 mm/s on average, and its splittings were typically a quarter off, and too large for tin(II)."}, "notes": ["The parameters are for atoms at rest. Velocities are for the γ ray of 23.87 keV. The splitting has the sign of eQVzz, for the excited level's tabulated quadrupole moment Q of −132 mb (Stone, IAEA, INDC(NDS)-0833, 2021).", "The isomer shift is against CaSnO₃ or SnO₂, from the density at the nucleus by a straight line that is fitted to the measured shifts of 27 sites. How well it ranks similar crystals hasn't been tested.", "Spin–orbit coupling is left out, which can move the gradients at and beside Sn. In our tests it moved some heavy elements' by next to nothing, and Bi's in Bi₂Se₃ by over half."], "caution": "The crystal's structure or ground state is in some doubt; see the notes after the results.", "values": {"sites": {"Sn": {"isomer_shift_mm_per_s": 1.77, "quadrupole_splitting_mm_per_s": -1.36, "Vzz_1e21_V_per_m2": 16.4, "asymmetry": 0.1, "Vzz_axis": "along c"}}}, "structure": {"cell": {"a": 4.189, "b": 13.145, "c": 3.3}, "sites": [["Sc", "4i", 0, 0.1324, 0], ["Cu", "4j", 0, 0.2978, 0.5], ["Sn", "2c", 0.5, 0, 0.5]], "relaxed_in": "r²SCAN", "starting_structure": "a calculated one from the Alexandria database"}, "ground_state": {"method": "r²SCAN", "program": "dft", "energy_above_hull_meV_per_atom": 43, "magnetic_order": "none"}, "notes_on_the_results": {"notes": ["By Löwdin's projections, Sn's valence shell holds 1.48 s and 3.39 p electrons, of which the p orbital along the axis of Vzz holds 0.95 electrons, and the two across it 1.22 each on average. These counts move charge from anions to cations, so they compare only between sites with like neighbours, and to about 0.03 electron. In our tests such counts followed large changes of a gradient, but not always those of about 10%. In a few test crystals an s electron was worth about +3.6 mm/s of shift, and a p electron −0.4.", "The remaining notes are on the crystal's structure and ground state.", "Another structure of this formula, one from OQMD in space group P4/mbm, lies 18 meV per atom below the crystal."]}, "run_times": {"this_property": ["r²SCAN single point with electric field gradients (5 atoms, 4,410 k-points): 15 s on 16 vCPUs (AMD EPYC).", "r²SCAN single point with electric field gradients (5 atoms, 1,950 k-points): 27 s on 4 vCPUs (AMD EPYC).", "r²SCAN single point (5 atoms, 960 k-points): 20 s on 4 vCPUs (AMD EPYC).", "Together these used 7.1 vCPU-minutes."]}}